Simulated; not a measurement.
{"material": "SrZr₀.₇₅Ti₀.₂₅O₃/PbZrO₃ on PbZrO₃(001)", "family": "junctions of perovskite oxides", "design": {"substrate": "PbZrO3", "face": "001", "first": "SrZr0.75Ti0.25O3", "second": "PbZrO3"}, "junction": "SrZr₀.₇₅Ti₀.₂₅O₃/PbZrO₃ on PbZrO₃(001)", "structure": "perovskite", "substrate": "PbZrO₃", "face": "(001)", "method": {"program": "dft", "version": "0.2.0 for most permittivities and relaxations of superlattices", "settings": "PAW at 520 eV. Each layer is relaxed in r²SCAN as a strained bulk crystal. Its band edges are those of a dielectric-dependent hybrid, which is PBE0 with its share of exact exchange set once to the inverse of the layer's electronic permittivity in r²SCAN. r²SCAN adds the shifts from a finer k-mesh and from spin–orbit coupling. The potentials at the atoms of an r²SCAN superlattice line up the two layers, whose middles are held while the interfaces relax, and the barriers are the mean of its two interfaces'."}, "check_against_measurements": {"summary": "The barrier for holes was compared with five measured junctions (Schafranek et al., 2011; Treske et al., 2015; Baniecki et al., 2017; Kim et al., 2019; Hoffmann et al., 2026), which are too few for a verdict. Two of the five are photoemission values that their authors think 0.3 and 0.4 eV too small, and two more junctions were left out since laboratories disagree. Its mean error was 0.58 eV in a value, more than the measured values' mean size of 0.34 eV, and 0.43 eV in a change between two junctions, which beats predicting no change (0.73 eV) only through one of the five. Two barriers calculated as 1.1 eV were measured as 0.16 and 0.30 eV, and one calculated as −0.54 eV as 0.15 eV. HSE06, which hadn't been chosen beforehand, did better on the same five, with 0.37 eV in a value and 0.16 eV in a change. The barrier for electrons did worse than predicting no change, with a mean error of 1.2 eV on six junctions, whose values were derived from valence offsets and gaps, or from tunnelling fits that their authors call underestimates (Kim et al., 2017 and 2019; Cho et al., 2021). Alloys and the gaps are unchecked.", "properties": {"barrier for holes": {"bar": "missed, with too few cases, an error in a change of 0.43 eV, against a bar of 0.35 and 0.73 for predicting no change, and an error in a value of 0.58 eV, against a bar of 0.17", "least_change_taken_as_resolved": "0.75 eV"}}, "failed": {"barrier for electrons": "an error in a change of 0.83 eV, against a bar of 0.13 and 0.27 for predicting no change"}}, "warnings": "An alloy is one small ordered cell, the interfaces are undoped, and the atoms don't vibrate. Whether a layer could be grown, or would relax its strain, separate or take another structure, is untested. Each bulk layer keeps a centre of inversion, so a ferroelectric is calculated unpolarised. The superlattice's free planes can polarise. In five junctions with a titanate, barring their moves in the plane changed the r²SCAN line-up by up to 0.05 eV. Relaxed in the DFT code's r²SCAN, eleven alloys' lattice constants lay from 0.1% below to 0.8% above the interpolated ones, so an alloy's strains can be out by that much. Two B cations in equal amounts are in rock-salt order, whose gap may be far from a random alloy's. The layers share an AO plane at one interface and a BO₂ plane at the other, and the barriers are the mean of the two. Those planes leave no charge even where the cations' valences differ, so any electron gas is left out.", "definitions": "The barrier for electrons is the second layer's conduction edge less the first's, and that for holes is the first's valence edge less the second's. Of the four methods, the last is the result, and the only one that the check against measurements speaks of. The substrate only sets the lattice in the plane. Strain is positive under tension, against a lattice that in an alloy is interpolated linearly between calculated ones.", "barriers_from_the_first_layer_into_the_second_eV": {"r²SCAN": {"electrons": 0.592, "holes": -0.499}, "HSE06": {"electrons": 0.33, "holes": -0.764}, "dielectric-dependent hybrid": {"electrons": 0.194, "holes": -0.979}, "that hybrid with spin–orbit coupling": {"electrons": -0.145, "holes": -0.97}}, "calculated_alignment": "straddling (type I)", "layers": [{"material": "SrZr₀.₇₅Ti₀.₂₅O₃", "is_an_ordered_model_of_an_alloy": true, "strains_along_the_cell_vectors_in_the_plane_percent": [1.85, 1.85], "principal_strains_in_the_plane_percent": [1.85, 1.85], "strain_along_the_growth_percent": -0.99, "mean_bonds_A": {"Zr–O": 2.105, "Ti–O": 2.007}, "mean_B_O_B_angles_degrees": {"in the plane": 161.0, "across the plane": 157.6}, "electronic_permittivity_r2scan": 4.55, "share_of_exact_exchange": 0.22, "orbitals_of_the_edges_r2scan": {"valence": {"O 2p": 0.997}, "conduction": {"O 2p": 0.023, "Zr 4d": 0.25, "Ti 3d": 0.724}}, "gap_eV": {"r²SCAN": 3.027, "HSE06": 4.14, "dielectric-dependent hybrid": 4.61, "that hybrid with spin–orbit coupling": 4.61}, "structure_before_relaxing_A": {"symbols": ["O", "O", "O", "O", "O", "O", "O", "O", "O", "O", "O", "O", "Zr", "Zr", "Zr", "Ti", "Sr", "Sr", "Sr", "Sr"], "cell": [[5.846, 0.0, 0.0], [0.0, 5.846, 0.0], [0.0, 0.0, 8.029359]], "positions": [[1.31535, 1.60765, -0.200724], [4.23835, 1.31535, 0.200724], [1.60765, 4.53065, -0.200724], [4.53065, 4.23835, 0.200724], [0.292315, 0.0, 2.00734], [2.630685, 2.923, 2.00734], [1.31535, 1.60765, 4.215403], [4.23835, 1.31535, 3.813956], [1.60765, 4.53065, 4.215403], [4.53065, 4.23835, 3.813956], [-0.292315, 0.0, 6.02202], [3.215315, 2.923, 6.02202], [0.0, 0.0, 0.0], [2.923, 2.923, 0.0], [0.0, 0.0, 4.01468], [2.923, 2.923, 4.01468], [2.923, 0.0, 2.00734], [0.0, 2.923, 2.00734], [2.923, 0.0, 6.02202], [0.0, 2.923, 6.02202]]}, "structure_after_relaxing_A": {"symbols": ["O", "O", "O", "O", "O", "O", "O", "O", "O", "O", "O", "O", "Zr", "Zr", "Zr", "Ti", "Sr", "Sr", "Sr", "Sr"], "cell": [[5.846, 0.0, 0.0], [0.0, 5.846, 0.0], [-0.001149, -0.001427, 8.03783]], "positions": [[1.251151, 1.674744, 7.736086], [4.170166, 1.250778, 0.269414], [1.674685, 4.593795, 7.768416], [4.5937, 4.169829, 0.301743], [0.414582, 0.101058, 2.017885], [2.557698, 2.969915, 2.08946], [1.427193, 1.578729, 4.288112], [4.268353, 1.423058, 3.773245], [1.576498, 4.421515, 4.264585], [4.417659, 4.265843, 3.749718], [5.430269, -0.102485, 6.019945], [3.287153, 2.874658, 5.948369], [0.0, -0.0, -0.0], [2.923, 2.923, -0.0], [-0.000574, -0.000714, 4.018915], [2.922426, 2.922286, 4.018915], [2.94001, -0.127848, 2.067204], [-0.020109, 2.807848, 2.072306], [2.904841, 0.126421, 5.970626], [0.01896, 3.036725, 5.965523]]}}, {"material": "PbZrO₃", "is_an_ordered_model_of_an_alloy": false, "strains_along_the_cell_vectors_in_the_plane_percent": [0.0, 0.0], "principal_strains_in_the_plane_percent": [0.0, 0.0], "strain_along_the_growth_percent": -0.1, "mean_bonds_A": {"Zr–O": 2.107}, "mean_B_O_B_angles_degrees": {"in the plane": 157.4, "across the plane": 157.4}, "electronic_permittivity_r2scan": 5.93, "share_of_exact_exchange": 0.169, "orbitals_of_the_edges_r2scan": {"valence": {"O 2p": 0.764, "Pb 6s": 0.226, "Pb 6p": 0.005}, "conduction": {"O 2s": 0.13, "O 2p": 0.056, "Zr 4s": 0.01, "Zr 5s": 0.012, "Zr 4d": 0.181, "Pb 6p": 0.611}}, "gap_eV": {"r²SCAN": 3.12, "HSE06": 3.706, "dielectric-dependent hybrid": 3.826, "that hybrid with spin–orbit coupling": 3.495}, "structure_before_relaxing_A": {"symbols": ["O", "O", "O", "O", "O", "O", "O", "O", "O", "O", "O", "O", "Zr", "Zr", "Zr", "Zr", "Pb", "Pb", "Pb", "Pb"], "cell": [[5.846, 0.0, 0.0], [0.0, 5.846, 0.0], [0.0, 0.0, 8.267]], "positions": [[1.31535, 1.60765, -0.206687], [4.23835, 1.31535, 0.206687], [1.60765, 4.53065, -0.206687], [4.53065, 4.23835, 0.206687], [0.292283, 0.0, 2.06675], [2.630717, 2.923, 2.06675], [1.31535, 1.60765, 4.340187], [4.23835, 1.31535, 3.926813], [1.60765, 4.53065, 4.340187], [4.53065, 4.23835, 3.926813], [-0.292283, 0.0, 6.20025], [3.215283, 2.923, 6.20025], [0.0, 0.0, 0.0], [2.923, 2.923, 0.0], [0.0, 0.0, 4.1335], [2.923, 2.923, 4.1335], [2.923, 0.0, 2.06675], [0.0, 2.923, 2.06675], [2.923, 0.0, 6.20025], [0.0, 2.923, 6.20025]]}, "structure_after_relaxing_A": {"symbols": ["O", "O", "O", "O", "O", "O", "O", "O", "O", "O", "O", "O", "Zr", "Zr", "Zr", "Zr", "Pb", "Pb", "Pb", "Pb"], "cell": [[5.846, 0.0, 0.0], [0.0, 5.846, 0.0], [0.0, 0.0, 8.258414]], "positions": [[1.268742, 1.652184, 7.945999], [4.191742, 1.270816, 0.312415], [1.654258, 4.575184, 7.945999], [4.577258, 4.193816, 0.312415], [0.409885, 0.046191, 2.064603], [2.513115, 2.969191, 2.064603], [1.268742, 1.652184, 4.441622], [4.191742, 1.270816, 3.816792], [1.654258, 4.575184, 4.441622], [4.577258, 4.193816, 3.816792], [5.436115, -0.046191, 6.19381], [3.332885, 2.876809, 6.19381], [0.0, -0.0, 0.0], [2.923, 2.923, 0.0], [0.0, -0.0, 4.129207], [2.923, 2.923, 4.129207], [2.966443, -0.073087, 2.064603], [-0.043443, 2.849913, 2.064603], [2.879557, 0.073087, 6.19381], [0.043443, 2.996087, 6.19381]]}}], "superlattice": {"thicknesses_A": {"PbZrO₃": 22.7, "SrZr₀.₇₅Ti₀.₂₅O₃": 26.1}, "atoms_held": [1, 3, 6, 8, 11, 14, 17, 20, 23, 26, 29, 31, 34, 36, 39, 42, 45, 48, 51, 53, 56, 59, 63, 66, 70, 73, 76, 79, 82, 85, 89, 92, 95, 98, 102, 105, 108, 111, 115, 118], "structure_before_relaxing_A": {"symbols": ["O", "O", "O", "O", "O", "O", "O", "O", "O", "O", "O", "O", "O", "O", "O", "O", "O", "O", "O", "O", "O", "O", "O", "O", "O", "O", "O", "O", "O", "O", "O", "O", "O", "Zr", "Zr", "Zr", "Zr", "Zr", "Zr", "Zr", "Zr", "Zr", "Zr", "Zr", "Pb", "Pb", "Pb", "Pb", "Pb", "Pb", "Pb", "Pb", "Pb", "Pb", "Pb", "O", "O", "O", "O", "O", "O", "O", "O", "O", "O", "O", "O", "O", "O", "O", "O", "O", "O", "O", "O", "O", "O", "O", "O", "O", "O", "O", "O", "O", "O", "O", "O", "O", "O", "O", "O", "O", "O", "O", "Zr", "Zr", "Zr", "Zr", "Zr", "Zr", "Zr", "Zr", "Zr", "Zr", "Ti", "Ti", "Ti", "Sr", "Sr", "Sr", "Sr", "Sr", "Sr", "Sr", "Sr", "Sr", "Sr", "Sr", "Sr", "Sr"], "cell": [[5.846, 0.0, 0.0], [0.0, 5.846, 0.0], [-0.003734, -0.004638, 48.833586]], "positions": [[1.265008, 1.647546, 48.521171], [1.268742, 1.652184, 7.945999], [1.268742, 1.652184, 16.204413], [4.191742, 1.270816, 8.570829], [4.191742, 1.270816, 16.829243], [1.650524, 4.570546, 48.521171], [1.654258, 4.575184, 7.945999], [1.654258, 4.575184, 16.204413], [4.577258, 4.193816, 8.570829], [4.577258, 4.193816, 16.829243], [0.409885, 0.046191, 2.064603], [0.409885, 0.046191, 10.323017], [0.409885, 0.046191, 18.581431], [2.513115, 2.969191, 2.064603], [2.513115, 2.969191, 10.323017], [2.513115, 2.969191, 18.581431], [1.268742, 1.652184, 4.441622], [1.268742, 1.652184, 12.700036], [1.268742, 1.652184, 20.95845], [4.191742, 1.270816, 3.816792], [4.191742, 1.270816, 12.075206], [4.191742, 1.270816, 20.33362], [1.654258, 4.575184, 4.441622], [1.654258, 4.575184, 12.700036], [1.654258, 4.575184, 20.95845], [4.577258, 4.193816, 3.816792], [4.577258, 4.193816, 12.075206], [4.577258, 4.193816, 20.33362], [5.436115, 5.799809, 6.19381], [5.436115, 5.799809, 14.452224], [3.332885, 2.876809, 6.19381], [3.332885, 2.876809, 14.452224], [3.332885, 2.876809, 22.710638], [-0.0, -0.0, 0.0], [-0.0, -0.0, 8.258414], [-0.0, -0.0, 16.516828], [2.923, 2.923, 8.258414], [2.923, 2.923, 16.516828], [-0.0, -0.0, 4.129207], [-0.0, -0.0, 12.387621], [-0.0, -0.0, 20.646035], [2.923, 2.923, 4.129207], [2.923, 2.923, 12.387621], [2.923, 2.923, 20.646035], [2.966443, 5.772913, 2.064603], [2.966443, 5.772913, 10.323017], [2.966443, 5.772913, 18.581431], [5.802557, 2.849913, 2.064603], [5.802557, 2.849913, 10.323017], [5.802557, 2.849913, 18.581431], [2.879557, 0.073087, 6.19381], [2.879557, 0.073087, 14.452224], [0.043443, 2.996087, 6.19381], [0.043443, 2.996087, 14.452224], [0.043443, 2.996087, 22.710638], [1.252013, 1.675814, 24.418352], [1.250864, 1.674387, 32.456182], [1.249715, 1.67296, 40.494012], [4.169879, 1.250421, 24.98951], [4.16873, 1.248994, 33.02734], [4.167581, 1.247567, 41.06517], [4.170166, 1.250778, 0.269414], [1.675547, 4.594865, 24.450682], [1.674398, 4.593438, 32.488512], [1.673249, 4.592011, 40.526342], [4.593413, 4.169472, 25.021839], [4.592264, 4.168045, 33.059669], [4.591115, 4.166618, 41.097499], [4.5937, 4.169829, 0.301743], [0.414295, 0.100701, 26.737981], [0.413146, 0.099274, 34.775811], [0.411997, 0.097847, 42.813641], [2.557411, 2.969558, 26.809556], [2.556262, 2.968131, 34.847386], [2.555113, 2.966704, 42.885216], [1.426906, 1.578372, 29.008208], [1.425757, 1.576945, 37.046038], [1.424608, 1.575518, 45.083868], [4.268066, 1.422701, 28.493341], [4.266917, 1.421274, 36.531171], [4.265768, 1.419847, 44.569001], [1.576211, 4.421158, 28.984681], [1.575062, 4.419731, 37.022511], [1.573913, 4.418304, 45.060341], [4.417372, 4.265486, 28.469814], [4.416223, 4.264059, 36.507644], [4.415074, 4.262632, 44.545474], [5.431131, 5.744585, 22.702211], [5.429982, 5.743158, 30.740041], [5.428833, 5.741731, 38.777871], [5.427684, 5.740304, 46.815701], [3.286866, 2.874301, 30.668465], [3.285717, 2.872874, 38.706295], [3.284568, 2.871447, 46.744125], [-0.000287, -0.000357, 24.720096], [-0.001436, -0.001784, 32.757926], [-0.002585, -0.003211, 40.795756], [2.922713, 2.922643, 24.720096], [2.921564, 2.921216, 32.757926], [2.920415, 2.919789, 40.795756], [2.923, 2.923, 0.0], [-0.000861, -0.001071, 28.739011], [-0.00201, -0.002498, 36.776841], [-0.003159, -0.003925, 44.814671], [2.922139, 2.921929, 28.739011], [2.92099, 2.920502, 36.776841], [2.919841, 2.919075, 44.814671], [2.939723, 5.717795, 26.7873], [2.938574, 5.716368, 34.82513], [2.937425, 5.714941, 42.86296], [5.825604, 2.807491, 26.792402], [5.824455, 2.806064, 34.830232], [5.823306, 2.804637, 42.868062], [2.905703, 0.127491, 22.652892], [2.904554, 0.126064, 30.690722], [2.903405, 0.124637, 38.728552], [2.902256, 0.12321, 46.766382], [0.018673, 3.036368, 30.685619], [0.017524, 3.034941, 38.723449], [0.016375, 3.033514, 46.761279]]}, "structure_after_relaxing_A": {"symbols": ["O", "O", "O", "O", "O", "O", "O", "O", "O", "O", "O", "O", "O", "O", "O", "O", "O", "O", "O", "O", "O", "O", "O", "O", "O", "O", "O", "O", "O", "O", "O", "O", "O", "Zr", "Zr", "Zr", "Zr", "Zr", "Zr", "Zr", "Zr", "Zr", "Zr", "Zr", "Pb", "Pb", "Pb", "Pb", "Pb", "Pb", "Pb", "Pb", "Pb", "Pb", "Pb", "O", "O", "O", "O", "O", "O", "O", "O", "O", "O", "O", "O", "O", "O", "O", "O", "O", "O", "O", "O", "O", "O", "O", "O", "O", "O", "O", "O", "O", "O", "O", "O", "O", "O", "O", "O", "O", "O", "O", "Zr", "Zr", "Zr", "Zr", "Zr", "Zr", "Zr", "Zr", "Zr", "Zr", "Ti", "Ti", "Ti", "Sr", "Sr", "Sr", "Sr", "Sr", "Sr", "Sr", "Sr", "Sr", "Sr", "Sr", "Sr", "Sr"], "cell": [[5.846, 0.0, 0.0], [0.0, 5.846, 0.0], [-0.003734, -0.004638, 48.833586]], "positions": [[1.313939, 1.592039, 48.464479], [1.268742, 1.652184, 7.945999], [1.273603, 1.649723, 16.188959], [4.191742, 1.270816, 8.570829], [4.207913, 1.284428, 16.811243], [1.615755, 4.521977, 48.470714], [1.654258, 4.575184, 7.945999], [1.644711, 4.565556, 16.215629], [4.577258, 4.193816, 8.570829], [4.581769, 4.194204, 16.809616], [0.2851, -0.181311, 2.066829], [0.409885, 0.046191, 10.323017], [0.380273, 0.166826, 18.57531], [2.640868, 2.749518, 2.044943], [2.513115, 2.969191, 10.323017], [2.514422, 2.786604, 18.575086], [1.341878, 1.566421, 4.440532], [1.268742, 1.652184, 12.700036], [1.313643, 1.621076, 20.974732], [4.189309, 1.246788, 3.87769], [4.191742, 1.270816, 12.075206], [4.203992, 1.281286, 20.350515], [1.579721, 4.489494, 4.445962], [1.654258, 4.575184, 12.700036], [1.673418, 4.592155, 20.940808], [4.580504, 4.166398, 3.88447], [4.577258, 4.193816, 12.075206], [4.57, 4.212919, 20.36243], [5.429112, 5.72858, 6.198833], [5.436115, 5.799809, 14.452224], [3.335568, 2.801669, 6.194355], [3.332885, 2.876809, 14.452224], [3.297668, 2.800369, 22.696341], [0.027597, 0.052757, -0.009825], [0.0, 0.0, 8.258414], [0.001599, -0.013291, 16.503948], [2.923, 2.923, 8.258414], [2.932408, 2.953618, 16.510833], [-0.000313, 0.054031, 4.151811], [0.0, 0.0, 12.387621], [0.017499, -0.047003, 20.632621], [2.919105, 2.980565, 4.138789], [2.923, 2.923, 12.387621], [2.929535, 2.971635, 20.64286], [2.990078, 6.138581, 2.042057], [2.966443, 5.772913, 10.323017], [2.982793, 5.980068, 18.59668], [5.776375, 3.193821, 2.051364], [5.802557, 2.849913, 10.323017], [5.833542, 2.743964, 18.561457], [2.886626, 0.189641, 6.186598], [2.879557, 0.073087, 14.452224], [0.032854, 3.107196, 6.185943], [0.043443, 2.996087, 14.452224], [0.050279, 2.764482, 22.693404], [1.280088, 1.667433, 24.46686], [1.250864, 1.674387, 32.456182], [1.251202, 1.672949, 40.489489], [4.209016, 1.290398, 25.056466], [4.16873, 1.248994, 33.02734], [4.168969, 1.25029, 41.062756], [4.159088, 1.214884, 0.169328], [1.708411, 4.629522, 24.49911], [1.674398, 4.593438, 32.488512], [1.672688, 4.592026, 40.520576], [4.56077, 4.225552, 25.093286], [4.592264, 4.168045, 33.059669], [4.589984, 4.168561, 41.093632], [4.625224, 4.121177, 0.18282], [0.416467, 0.11542, 26.740189], [0.413146, 0.099274, 34.775811], [0.416703, 0.101257, 42.808483], [2.546893, 2.956601, 26.836837], [2.556262, 2.968131, 34.847386], [2.553059, 2.973266, 42.875323], [1.421837, 1.572878, 29.023497], [1.425757, 1.576945, 37.046038], [1.419658, 1.593437, 45.06538], [4.2713, 1.415198, 28.510327], [4.266917, 1.421274, 36.531171], [4.261022, 1.411324, 44.552563], [1.58418, 4.421122, 28.997338], [1.575062, 4.419731, 37.022511], [1.585464, 4.427723, 45.045603], [4.418716, 4.253879, 28.478313], [4.416223, 4.264059, 36.507644], [4.424843, 4.263468, 44.534912], [5.433242, 5.995175, 22.678897], [5.428482, 5.732757, 30.743322], [5.428833, 5.741731, 38.777871], [5.435449, 5.739959, 46.812026], [3.28972, 2.869711, 30.67713], [3.285717, 2.872874, 38.706295], [3.289972, 2.86048, 46.718747], [-0.005123, -0.04665, 24.72211], [-0.001436, -0.001784, 32.757926], [-0.001655, -0.003711, 40.793571], [2.941622, 2.932663, 24.770035], [2.921564, 2.921216, 32.757926], [2.920756, 2.919738, 40.786771], [2.911684, 2.980136, -0.060397], [0.003686, 0.003604, 28.744043], [-0.00201, -0.002498, 36.776841], [-0.015993, 0.000326, 44.806167], [2.927453, 2.937635, 28.754954], [2.92099, 2.920502, 36.776841], [2.897829, 2.92551, 44.793393], [2.939062, 5.741626, 26.806601], [2.938574, 5.716368, 34.82513], [2.937327, 5.712211, 42.855597], [5.824428, 2.777395, 26.808648], [5.824455, 2.806064, 34.830232], [5.818612, 2.801755, 42.861027], [2.89845, 0.17255, 22.69756], [2.905731, 0.135839, 30.696685], [2.903405, 0.124637, 38.728552], [2.909133, 0.151695, 46.744754], [0.01827, 3.038752, 30.690449], [0.017524, 3.034941, 38.723449], [0.010756, 3.059327, 46.750338]]}}, "run_times": ["r²SCAN relaxation of a strained layer in the DFT code, 4 runs (20 atoms): 27 to 74 s each on 16 vCPUs (AMD EPYC, Intel Xeon).", "r²SCAN bands and permittivity of a strained layer in the DFT code, 2 runs (20 atoms): 106 to 184 s each on 16 vCPUs (Intel Xeon).", "r²SCAN, HSE06, dielectric-dependent hybrid and spin–orbit levels of a strained layer in the DFT code, 2 runs (20 atoms): 105 to 314 s each on 16 vCPUs (AMD EPYC, Intel Xeon).", "r²SCAN relaxation of the superlattice (120 atoms): 572 s on 16 vCPUs (Intel Xeon)."]}